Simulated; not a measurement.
{"series": "Capture at the levels of Ga_Si–H_i in α-quartz SiO₂", "what_changes": "the charge", "about": "These values are gathered from the members' own records, and the series may have further members that aren't given here. A pair of members is compared in the methods that have both. The methods disagree on it if two put it in opposite orders, each by more than any stated margin, and it's otherwise too close to tell if one is within that margin. Signs are counted likewise. A percentage is null where the mean size is within the margin. Agreement between methods doesn't show that they're right.", "quantities": [{"quantity": "the level above the valence band, in eV", "methods_and_checks": ["DFT, in supercells of 120 to 224 sites, with the screened hybrid HSE06, r²SCAN with 1/ε∞ of exact exchange (DD-r²SCAN), the middle-range hybrid HISS and plain r²SCAN. Each has its own band edges and its own curves, along the line between the two charges' minima. A small v is a vacancy. HSE06's levels passed their lab check, missing 55 measured ones, mostly in Si, Ge and GaN, by 0.13 eV on average (10% of the gap), while HISS's and r²SCAN's failed it. HSE06's differences within a host missed by 0.14 eV, nearly their own mean size, its only three in oxides were about 0.4 eV too shallow, and no gate oxide or silicon nitride was checked."], "members": [{"member": "(+1/0)", "note": "Its own record has further notes. It's outside the gap in r²SCAN.", "HSE06": 0.23, "DD-r²SCAN": 1.93, "HISS": 0.8, "r²SCAN": -0.16}, {"member": "(0/-1)", "note": "-1 is never the stable charge. Its own record has further notes. In Ga_Si–H_i(-1), Ga has left its site.", "HSE06": 7.31, "DD-r²SCAN": 9.14, "HISS": 8.18, "r²SCAN": 6.31}], "agreement": {"margin": 0.03, "all methods": {"on_each_pair's_order": {"disagree": 0}}, "DD-r²SCAN against HSE06": {"on_each_member's_sign": {"agree": 2, "disagree": 0}, "on_each_pair's_order": {"disagree": 0}, "mean_difference": 1.77, "mean_absolute_difference_as_percent_of_the_mean_size": 46.8, "mean_absolute_difference_in_changes_between_members_as_percent_of_their_mean_size": 1.8}, "HISS against HSE06": {"on_each_member's_sign": {"agree": 2, "disagree": 0}, "on_each_pair's_order": {"disagree": 0}, "mean_difference": 0.72, "mean_absolute_difference_as_percent_of_the_mean_size": 19.1, "mean_absolute_difference_in_changes_between_members_as_percent_of_their_mean_size": 4.2}, "r²SCAN against HSE06": {"on_each_pair's_order": {"disagree": 0}, "mean_difference": -0.695, "mean_absolute_difference_as_percent_of_the_mean_size": 18.4, "mean_absolute_difference_in_changes_between_members_as_percent_of_their_mean_size": 8.6}}}, {"quantity": "the mean of the two charges' relaxation energies, in eV", "methods_and_checks": ["DFT, in supercells of 120 to 224 sites, with the screened hybrid HSE06, r²SCAN with 1/ε∞ of exact exchange (DD-r²SCAN), the middle-range hybrid HISS and plain r²SCAN. Each has its own band edges and its own curves, along the line between the two charges' minima. A small v is a vacancy. These missed their lab check: 20 in HSE06, mostly in GaN, were too large by 0.17 eV on average (53% of their mean), as an offset and not a factor, though changes within a host were good to 28%."], "members": [{"member": "(+1/0)", "note": "Its own record has further notes. HSE06's, HISS's and r²SCAN's rest on an extended curve.", "HSE06": 1.2, "DD-r²SCAN": 1.63, "HISS": 1.55, "r²SCAN": 0.43}, {"member": "(0/-1)", "note": "-1 is never the stable charge. Its own record has further notes. In Ga_Si–H_i(-1), Ga has left its site. HSE06's, DD-r²SCAN's, HISS's and r²SCAN's rest on an extended curve."}]}]}